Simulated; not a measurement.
{"formula": "Rb2KAg3Bi2", "space_group": "R-3m", "property": "refractive index and optical absorption", "method": {"name": "r²SCAN+rVV10 by independent particles, moved to HSE06's gap, without excitons, local fields, phonons or spin–orbit coupling", "program": "dft", "known_error": "In our tests on 54 crystals with direct gaps over 1.2 eV, it missed the refractive index measured below the gap by 3% on average, while Abbe numbers were about a quarter too high, and absorption near the edge was often only half the measured."}, "notes": ["If p, d or f levels of Bi form a band edge, spin–orbit coupling mixes them, which can shrink the spread between polarisations.", "The onsets share the error of HSE06's gap. In our tests on 56 compounds of Tl, Pb or Bi, HSE06 without spin–orbit coupling missed the measured gap by 0.5 eV on average, and was usually too wide.", "Coordinates of k are in the reciprocal axes of the conventional cell.", "The remaining notes are on the crystal's structure and ground state.", "The gap in r²SCAN+rVV10 is typically 20 to 30% too narrow, by our tests.", "With spin–orbit coupling a gap in r²SCAN+rVV10 is usually too narrow, so it needn't be nearer the real one than the gap without."], "caution": "Some of these results are doubtful; see the notes after them.", "values": {"refractive_index_at_long_wavelengths": 2.99, "electronic_permittivity": 8.96, "refractive_index_at_589_nm": 4.28, "refractive_index_at_589_nm_by_polarisation": {"across c": 4.08, "along c": 4.68}, "birefringence_at_long_wavelengths": 0.192, "birefringence_at_589_nm": 0.604, "abbe_number": null, "onset_of_direct_absorption_at_1_per_μm_eV": 1.8, "onset_above_band_gap_eV": 0.26, "onset_of_direct_absorption_at_10_per_μm_eV": 2.17, "direct_absorption_at_589_nm_per_μm": 7.3, "efficiency_of_an_ideal_solar_cell_0.5_μm_thick_by_direct_absorption_percent": 22.0}, "structure": {"cell": {"a": 6.319, "c": 23.05}, "sites": [["Rb", "6c", 0, 0, 0.4162], ["K", "3a", 0, 0, 0], ["Ag", "9d", 0.5, 0, 0.5], ["Bi", "6c", 0, 0, 0.2587]], "relaxed_in": "r²SCAN+rVV10", "starting_structure": "a calculated one from the Open Quantum Materials Database"}, "ground_state": {"method": "r²SCAN+rVV10", "program": "dft", "energy_above_hull_meV_per_atom": 29, "magnetic_order": "none"}, "notes_on_the_results": {"notes": ["Every transition is moved up by 0.30 eV, which makes the least direct gap 1.79 eV, as in HSE06. The band gap in HSE06 is 1.54 eV, and without phonons nothing is absorbed between the two.", "The transition across r²SCAN+rVV10's least direct gap, at the zone-boundary point k = (0, 0, 1.5), is allowed: its Kane energy 2|p|²/m is 4.01 eV, as a mean over polarisations (6.0 across c and 0.00 along c). That is summed over the 2 transitions within about 0.03 eV of the lowest.", "Some polarisation reaches 1 per μm at 1.79 eV, and at 2.13 eV all of them do, a spread of 0.34 eV. By axis, it is first reached at 1.79 eV across c and 2.13 eV along c.", "Up to 9 eV, the mean ε₂, smoothed by 0.1 eV, has a peak of 22 at 2.8 eV.", "Light of 589 nm lies above the direct gap, so the index there is the real part of a complex one, which we haven't tested and which can change fast with the wavelength. The mean index rises by 0.5702 from 656 to 486 nm, for an Abbe number of 5.8, which doesn't count, since the crystal absorbs at or near those wavelengths.", "Sunlight (AM1.5G) offers 27.6 mA/cm² above the band gap of 1.54 eV, of which a film 500 nm thick on a mirror, with no reflection at its front, absorbs 19.4 by direct transitions. With only the radiative loss of a perfect absorber with that gap, a film's efficiency would be 22.0%.", "Spin–orbit coupling, which is left out, narrows the least direct gap by 0.34 eV, and may move the onsets by as much. The absorption at 589 nm could then be much stronger. A solar cell's efficiency could be far from this one."]}, "run_times": {"this_property": ["HSE06 single point with band energies (8 atoms, 108 k-points, bands at 4 k-points): 58 s on 16 vCPUs (Intel Xeon).", "r²SCAN+rVV10 single point with independent-particle optics (8 atoms, 108 k-points, 104 bands, k·p interpolation between the k-points): 47 s on 4 vCPUs (Intel Xeon).", "r²SCAN+rVV10 single point with independent-particle optics (8 atoms, 108 k-points, 1 k-point for the optics, 14 empty bands): 26 s on 4 vCPUs (Intel Xeon).", "Together these used 20 vCPU-minutes."]}}